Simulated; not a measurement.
{"series": "decomposition of an adsorbed fragment, as the crystal changes (reaction: SiCl₂* → SiCl* + Cl*; face: (001)-2×1; cover of the other sites: none; site: neighbouring atoms of two dimers in one row, bridged)", "what_changes": "the crystal", "about": "These values are gathered from the members' own records, and the series may have further members that aren't given here. A pair of members is compared in the methods that have both. The methods disagree on it if two put it in opposite orders, each by more than any stated margin, and it's otherwise too close to tell if one is within that margin. Signs are counted likewise. A percentage is null where the mean size is within the margin. Agreement between methods doesn't show that they're right.", "quantities": [{"quantity": "the barrier from the lowest earlier minimum on the surface to the saddle, in eV", "methods_and_checks": ["Plane-wave PAW DFT on slabs in the DFT code, with no zero-point terms. A learned potential proposed the structures, r²SCAN+rVV10 converged them, and any other method is a single point on those. This sort of step missed our check against measurements. Against a barrier that we estimated from the measured lifetime of SiH₃ on Si(001) and an assumed prefactor, with zero-point terms added and the lowest of our mechanisms, r²SCAN+rVV10 was 0.34 eV too low (36% of its size). On the same structures the error was 0.34 eV (37%) in HSE06-D3(BJ), 0.53 eV (56%) in rev-vdW-DF2, 0.40 eV (43%) in RPBE. RPBE has no dispersion term, so can put a state that dispersion binds, as it does a large adsorbed molecule, far too high. The methods' agreement is therefore also counted without it."], "members": [{"member": "Ge, bridging neighbouring atoms of two dimers in one row (Ge and Ge)", "r²SCAN+rVV10": 0.67, "HSE06-D3(BJ)": 0.69, "rev-vdW-DF2": 0.58, "RPBE": 0.6}, {"member": "Si, bridging neighbouring atoms of two dimers in one row (Si and Si)", "note": "Its own record lists a doubt.", "r²SCAN+rVV10": 0.57, "HSE06-D3(BJ)": 0.58, "rev-vdW-DF2": 0.27, "RPBE": 0.29}], "agreement": {"margin": 0.03, "all methods but RPBE": {"on_each_member's_sign": {"agree": 2, "disagree": 0}, "on_each_pair's_order": {"agree": 1, "disagree": 0}}, "all methods": {"on_each_member's_sign": {"agree": 2, "disagree": 0}, "on_each_pair's_order": {"agree": 1, "disagree": 0}}, "HSE06-D3(BJ) against r²SCAN+rVV10": {"on_each_member's_sign": {"agree": 2, "disagree": 0}, "on_each_pair's_order": {"agree": 1, "disagree": 0}, "mean_difference": 0.015, "mean_absolute_difference_as_percent_of_the_mean_size": 2.4, "mean_absolute_difference_in_changes_between_members_as_percent_of_their_mean_size": 10.0}, "rev-vdW-DF2 against r²SCAN+rVV10": {"on_each_member's_sign": {"agree": 2, "disagree": 0}, "on_each_pair's_order": {"agree": 1, "disagree": 0}, "mean_difference": -0.195, "mean_absolute_difference_as_percent_of_the_mean_size": 31.5, "mean_absolute_difference_in_changes_between_members_as_percent_of_their_mean_size": 210.0}, "RPBE against r²SCAN+rVV10": {"on_each_member's_sign": {"agree": 2, "disagree": 0}, "on_each_pair's_order": {"agree": 1, "disagree": 0}, "mean_difference": -0.175, "mean_absolute_difference_as_percent_of_the_mean_size": 28.2, "mean_absolute_difference_in_changes_between_members_as_percent_of_their_mean_size": 210.0}}}, {"quantity": "the largest rise on the whole way from the reactants to the products, any desorption included, in eV", "methods_and_checks": ["Plane-wave PAW DFT on slabs in the DFT code, with no zero-point terms. A learned potential proposed the structures, r²SCAN+rVV10 converged them, and any other method is a single point on those. This sort of step missed our check against measurements. Against a barrier that we estimated from the measured lifetime of SiH₃ on Si(001) and an assumed prefactor, with zero-point terms added and the lowest of our mechanisms, r²SCAN+rVV10 was 0.34 eV too low (36% of its size). On the same structures the error was 0.34 eV (37%) in HSE06-D3(BJ), 0.53 eV (56%) in rev-vdW-DF2, 0.40 eV (43%) in RPBE. RPBE has no dispersion term, so can put a state that dispersion binds, as it does a large adsorbed molecule, far too high. The methods' agreement is therefore also counted without it."], "members": [{"member": "Ge, bridging neighbouring atoms of two dimers in one row (Ge and Ge)", "r²SCAN+rVV10": 0.67, "HSE06-D3(BJ)": 0.69, "rev-vdW-DF2": 0.58, "RPBE": 0.6}, {"member": "Si, bridging neighbouring atoms of two dimers in one row (Si and Si)", "note": "Its own record lists a doubt.", "r²SCAN+rVV10": 0.57, "HSE06-D3(BJ)": 0.58, "rev-vdW-DF2": 0.27, "RPBE": 0.29}], "agreement": {"margin": 0.03, "all methods but RPBE": {"on_each_member's_sign": {"agree": 2, "disagree": 0}, "on_each_pair's_order": {"agree": 1, "disagree": 0}}, "all methods": {"on_each_member's_sign": {"agree": 2, "disagree": 0}, "on_each_pair's_order": {"agree": 1, "disagree": 0}}, "HSE06-D3(BJ) against r²SCAN+rVV10": {"on_each_member's_sign": {"agree": 2, "disagree": 0}, "on_each_pair's_order": {"agree": 1, "disagree": 0}, "mean_difference": 0.015, "mean_absolute_difference_as_percent_of_the_mean_size": 2.4, "mean_absolute_difference_in_changes_between_members_as_percent_of_their_mean_size": 10.0}, "rev-vdW-DF2 against r²SCAN+rVV10": {"on_each_member's_sign": {"agree": 2, "disagree": 0}, "on_each_pair's_order": {"agree": 1, "disagree": 0}, "mean_difference": -0.195, "mean_absolute_difference_as_percent_of_the_mean_size": 31.5, "mean_absolute_difference_in_changes_between_members_as_percent_of_their_mean_size": 210.0}, "RPBE against r²SCAN+rVV10": {"on_each_member's_sign": {"agree": 2, "disagree": 0}, "on_each_pair's_order": {"agree": 1, "disagree": 0}, "mean_difference": -0.175, "mean_absolute_difference_as_percent_of_the_mean_size": 28.2, "mean_absolute_difference_in_changes_between_members_as_percent_of_their_mean_size": 210.0}}}, {"quantity": "the reaction energy, in eV", "methods_and_checks": ["Plane-wave PAW DFT on slabs in the DFT code, with no zero-point terms. A learned potential proposed the structures, r²SCAN+rVV10 converged them, and any other method is a single point on those. This sort of step missed our check against measurements. Against a barrier that we estimated from the measured lifetime of SiH₃ on Si(001) and an assumed prefactor, with zero-point terms added and the lowest of our mechanisms, r²SCAN+rVV10 was 0.34 eV too low (36% of its size). On the same structures the error was 0.34 eV (37%) in HSE06-D3(BJ), 0.53 eV (56%) in rev-vdW-DF2, 0.40 eV (43%) in RPBE. RPBE has no dispersion term, so can put a state that dispersion binds, as it does a large adsorbed molecule, far too high. The methods' agreement is therefore also counted without it."], "members": [{"member": "Ge, bridging neighbouring atoms of two dimers in one row (Ge and Ge)", "r²SCAN+rVV10": 0.02, "HSE06-D3(BJ)": 0.02, "rev-vdW-DF2": 0.04, "RPBE": 0.15}, {"member": "Si, bridging neighbouring atoms of two dimers in one row (Si and Si)", "note": "Its own record lists a doubt.", "r²SCAN+rVV10": -0.25, "HSE06-D3(BJ)": -0.26, "rev-vdW-DF2": -0.46, "RPBE": -0.32}], "agreement": {"margin": 0.03, "all methods but RPBE": {"on_each_member's_sign": {"agree": 1, "disagree": 0, "too_close_to_tell": 1}, "on_each_pair's_order": {"agree": 1, "disagree": 0}}, "all methods": {"on_each_member's_sign": {"agree": 1, "disagree": 0, "too_close_to_tell": 1}, "on_each_pair's_order": {"agree": 1, "disagree": 0}}, "HSE06-D3(BJ) against r²SCAN+rVV10": {"on_each_member's_sign": {"agree": 1, "disagree": 0, "too_close_to_tell": 1}, "on_each_pair's_order": {"agree": 1, "disagree": 0}, "mean_difference": -0.005, "mean_absolute_difference_as_percent_of_the_mean_size": 3.7, "mean_absolute_difference_in_changes_between_members_as_percent_of_their_mean_size": 3.7}, "rev-vdW-DF2 against r²SCAN+rVV10": {"on_each_member's_sign": {"agree": 1, "disagree": 0, "too_close_to_tell": 1}, "on_each_pair's_order": {"agree": 1, "disagree": 0}, "mean_difference": -0.095, "mean_absolute_difference_as_percent_of_the_mean_size": 85.2, "mean_absolute_difference_in_changes_between_members_as_percent_of_their_mean_size": 85.2}, "RPBE against r²SCAN+rVV10": {"on_each_member's_sign": {"agree": 1, "disagree": 0, "too_close_to_tell": 1}, "on_each_pair's_order": {"agree": 1, "disagree": 0}, "mean_difference": 0.03, "mean_absolute_difference_as_percent_of_the_mean_size": 74.1, "mean_absolute_difference_in_changes_between_members_as_percent_of_their_mean_size": 74.1}}}]}